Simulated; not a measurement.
{"formula": "Li3TaO4", "space_group": "P2/c", "property": "dielectric response", "method": {"name": "r²SCAN perturbation theory, at 0 K", "program": "dft", "known_error": "In our tests against measurements, in r²SCAN, electronic permittivities under 5, in transition metals' compounds, were typically 10% off (4 crystals), and static ones under 20 were 4% off (85, mostly measured at room temperature)."}, "notes": ["The indices and the reflectance, at normal incidence, hold well below the gap and above the vibrations, and the polarisability is by Clausius and Mossotti's relation. A single permittivity is a mean over directions, and the single index and the reflectance follow from the mean electronic permittivity. The principal indices are listed lowest first, and the birefringence is their spread.", "Tensors have x along a and y in the plane of a and b, and a Born tensor is that of the atom at its site's listed position, with a row for each direction of the field. An element's sites are numbered in the structure's order.", "The listed frequencies are harmonic, at Γ and transverse, with each degenerate set given once. Stability away from Γ wasn't calculated.", "The values leave out spin–orbit coupling.", "The remaining notes are on the crystal's structure and ground state.", "A crystal with this formula and space group has been made, but this one began from another, predicted structure, and needn't have the same arrangement of atoms.", "In a wide-gap oxide of Ti, V, Nb, Ta, Mo or W, the gap in r²SCAN is typically 0 to 15% below the measured edge of absorption, by our tests."], "structure": {"cell": {"a": 5.106, "b": 6.03, "c": 5.107, "beta": 108.66}, "sites": [["Li", "2e", 0, 0.082, 0.25], ["Li", "2e", 0, 0.6318, 0.25], ["Li", "2f", 0.5, 0.8753, 0.25], ["Ta", "2f", 0.5, 0.3444, 0.25], ["O", "4g", 0.2569, 0.1366, 0.019], ["O", "4g", 0.276, 0.3921, 0.4997]], "relaxed_in": "r²SCAN", "starting_structure": "a calculated one from the Open Quantum Materials Database"}, "values": {"static_permittivity": 18.0, "electronic_permittivity": 3.58, "ionic_permittivity": 14.4, "refractive_index": 1.89, "principal_refractive_indices": [1.808, 1.891, 1.972], "birefringence": 0.164, "reflectance_below_the_gap": 0.095, "electronic_polarisability_Å3_per_formula_unit": 8.22, "static_permittivity_tensor": [[14.1, 0, -1.4], [0, 17.0, 0], [-1.4, 0, 22.9]], "electronic_permittivity_tensor": [[3.3, 0, -0.13], [0, 3.58, 0], [-0.13, 0, 3.86]], "born_charges_e": [{"site": "Li1", "mean": 1.26, "tensor": [[1.41, 0, 0.12], [0, 1.34, 0], [0.26, 0, 1.04]]}, {"site": "Li2", "mean": 1.14, "tensor": [[1.49, 0, 0.15], [0, 0.76, 0], [0.06, 0, 1.16]]}, {"site": "Li3", "mean": 1.01, "tensor": [[0.65, 0, -0.18], [0, 1.33, 0], [-0.25, 0, 1.03]]}, {"site": "Ta", "mean": 5.24, "tensor": [[4.15, 0, -0.58], [0, 5.15, 0], [-0.43, 0, 6.41]]}, {"site": "O1", "mean": -2.07, "tensor": [[-1.69, -0.46, -0.37], [-0.57, -2.4, -0.73], [-0.48, -0.67, -2.12]]}, {"site": "O2", "mean": -2.25, "tensor": [[-2.16, 0.05, 0.61], [0.04, -1.89, -0.66], [0.67, -0.81, -2.7]]}], "infrared_active_frequencies_cm-1": [182, 193, 225, 235, 251, 263, 281, 305, 311, 332, 364, 393, 408, 412, 448, 474, 530, 541, 596, 689, 780], "permittivity_that_each_adds": [0.39, 0.49, 0.85, 1.55, 3.93, 0.93, 2.79, 0.24, 0.55, 0.16, 0.4, 0.04, 0.02, 0.82, 0.03, 0.26, 0.39, 0.01, 0.32, 0.19, 0.04], "other_optical_frequencies_cm-1": [91, 162, 186, 226, 243, 250, 277, 284, 295, 318, 320, 356, 361, 396, 409, 445, 449, 461, 507, 508, 602, 636, 696, 798], "highest_polar_longitudinal_frequency_cm-1": 830}, "ground_state": {"method": "r²SCAN", "program": "dft", "energy_above_hull_meV_per_atom": 0, "magnetic_order": "none"}, "notes_on_the_results": {"notes": ["Of the 14.4 that the ions add to the mean permittivity, 3.93 comes from the vibration at 251 cm⁻¹ (kinetic energy 54% O and 42% Li), 2.79 from that at 281 cm⁻¹ (62% O, 27% Li and 11% Ta) and 1.55 from that at 235 cm⁻¹ (80% O and 11% Li). The lowest vibration that adds 0.1 or more is at 182 cm⁻¹ (62% Li and 30% O), and adds 0.39. The polar vibrations' mean frequency, weighted by what each adds and taken over inverse squares, is 266 cm⁻¹.", "The lowest optical vibration's kinetic energy is 90% Ta, and the highest one's 95% O.", "The structure's symmetry forbids piezoelectricity."]}, "run_times": {"this_property": ["r²SCAN DFPT Γ-point phonons, permittivity and Born charges with their ground state (16 atoms, 60 k-points, further k-points of its own for the field's response): 23 s on 16 vCPUs (AMD EPYC)."]}}